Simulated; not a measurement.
{"formula": "SiH2Se", "space_group": "Pnna", "property": "spin–orbit splittings at the band edges", "method": {"name": "r²SCAN with spin–orbit coupling", "program": "dft", "known_error": "In our tests on 11 semiconductors with no atom heavier than tellurium, r²SCAN's split-off energies were typically 5% under the measured ones (in Carrier and Wei, arXiv:cond-mat/0403409), while its gaps are usually too narrow, and its spin splittings have had only one test against measurement (Sakano et al., arXiv:1205.3005)."}, "notes": ["The bands, and so the gap, were made self-consistent with spin–orbit coupling, with no atom moved.", "The crystal has an inversion, which with time reversal keeps every level twofold, so no band's spins are split.", "Coordinates of k are in the reciprocal axes of the conventional cell.", "The remaining notes are on the crystal's structure and ground state.", "The gap in r²SCAN+rVV10 is typically 20 to 30% too narrow, by our tests."], "values": {"r²SCAN_gap_without_the_coupling_eV": 3.35, "r²SCAN_gap_with_the_coupling_eV": 3.34, "valence_top_at": "Γ", "conduction_bottom_at": "near k = (0, 0, 0.08)", "valence_spin_splitting_meV": 0, "valence_spin_splitting_coefficient_α_eV_Å": 0, "conduction_spin_splitting_meV": 0, "conduction_spin_splitting_coefficient_α_eV_Å": 0}, "structure": {"cell": {"a": 6.268, "b": 4.422, "c": 10.431}, "sites": [["Si", "4c", 0.25, 0, 0.1294], ["H", "8e", 0.1276, 0.2144, 0.0487], ["Se", "4d", 0.4975, 0.25, 0.25]], "relaxed_in": "r²SCAN+rVV10", "starting_structure": "a calculated one from the Alexandria database"}, "ground_state": {"method": "r²SCAN+rVV10", "program": "dft", "energy_above_hull_meV_per_atom": 7, "magnetic_order": "none"}, "notes_on_the_results": {"notes": ["Without the coupling, neither edge is a threefold level that lies clear of the other bands, so no split-off energy is given."]}, "run_times": {"this_property": ["r²SCAN single point, 2 runs (16 atoms): 10 s (36 k-points) and 13 s (126 k-points) on 4 vCPUs (Intel Xeon).", "r²SCAN single point with band energies (16 atoms, 36 k-points, bands at 72 k-points): 11 s on 16 vCPUs (Intel Xeon).", "r²SCAN single point with band energies, 2 runs (16 atoms, 36 k-points): 10 s (bands at 4 k-points) and 11 s (bands at 7 k-points) on 4 vCPUs (Intel Xeon).", "r²SCAN+SOC single point with band energies (16 atoms, 36 k-points, with a search for the band edges over many further k-points): 5 s on 16 vCPUs (AMD EPYC).", "Together these used 7.2 vCPU-minutes."]}}